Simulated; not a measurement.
{"formula": "ScTiO3", "space_group": "R-3", "property": "a calculation that gave no result", "of": {"calculation": "magnetocrystalline anisotropy", "settings": {"functional": "r2SCAN", "self-consistent": false}}, "method": {"name": "magnetocrystalline anisotropy, for the crystal as relaxed in r²SCAN+U (U = 1.4 eV on Ti)", "program": "dft"}, "notes": ["The remaining notes are on the crystal's structure and ground state.", "r²SCAN+U can choose the wrong magnetic order, or give one to a crystal that really has none.", "A U can give moments to a compound with one d electron that really has none, as it does the metal SrVO₃, and VO₂, whose ions really pair."], "structure": {"cell": {"a": 5.281, "c": 13.923}, "sites": [["Sc", "6c", 0, 0, 0.1443], ["Ti", "6c", 0, 0, 0.3501], ["O", "18f", 0.005, 0.3061, 0.2522]], "relaxed_in": "r²SCAN+U (U = 1.4 eV on Ti)", "starting_structure": "a calculated one from the Alexandria database"}, "ground_state": {"method": "r²SCAN+U", "program": "dft", "energy_above_hull_meV_per_atom": 33, "magnetic_order": "antiferromagnetic"}, "notes_on_the_results": {"notes": ["The anisotropy is not settled, since the spins' response to spin–orbit coupling could not be solved in second variation. Self-consistent runs, which don't need that response, weren't made."]}, "run_times": {"this_calculation": ["r²SCAN single point with force-theorem magnetic anisotropy, stopped by an error (20 atoms, 49 k-points, spin-polarised): 19 s on 16 vCPUs (AMD EPYC).", "r²SCAN single point, 2 runs (20 atoms, spin-polarised): 22 s (49 k-points) and 23 s (64 k-points) on 4 vCPUs (AMD EPYC).", "pymatgen, Ewald sums of magnetic dipoles: 1 s on 4 vCPUs (AMD EPYC).", "Together these used 8.1 vCPU-minutes."]}}